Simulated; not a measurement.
{"formula": "MgMnPt4Al2", "space_group": "R-3m", "property": "Bader charges", "method": {"name": "r²SCAN, with Bader's analysis of the density", "program": "our DFT code", "known_error": "In our tests on over 100 crystals, our DFT code's and VASP's mean charges of an element differed by 0.01 e in the median, and by about 0.3 e at most, in perchlorates, where our DFT code's match a calculation with all the electrons."}, "notes": ["Sites are numbered by element in the order of the structure's list, and are given only where an element's atoms differ by 0.05 e or more.", "A Bader charge is not an oxidation state: in a salt it's usually smaller, and in an alloy it also counts how the atoms share the space.", "Our own script averages the atoms' charges, and gives any maximum of the density on a bond between two like atoms of a non-metal or metalloid to those atoms.", "Electrons between the atoms, as in an electride, count as an atom's unless the density has a maximum there.", "The values leave out spin–orbit coupling.", "The remaining notes are on the crystal's structure and ground state.", "r²SCAN can give a metal moments that are too large, or that the real one lacks, and can choose the wrong order."], "structure": {"cell": {"a": 4.367, "c": 21.423}, "sites": [["Mg", "3a", 0, 0, 0], ["Mn", "3b", 0, 0, 0.5], ["Pt", "6c", 0, 0, 0.1258], ["Pt", "6c", 0, 0, 0.376], ["Al", "6c", 0, 0, 0.25]], "relaxed_in": "r²SCAN", "starting_structure": "a calculated one from the Alexandria database"}, "values": {"mean_charges_e": {"Mg": 1.64, "Mn": 1.03, "Pt": -1.71, "Al": 2.08}, "charges_of_unlike_sites_e": {"Pt1": -1.62, "Pt2": -1.8}, "mean_basin_volumes_Å3": {"Mg": 4.8, "Mn": 9.7, "Pt": 23.1, "Al": 5.5}}, "ground_state": {"method": "r²SCAN", "program": "our DFT code", "energy_above_hull_meV_per_atom": 66, "magnetic_order": "ferromagnetic"}, "run_times": {"this_property": ["Our DFT code, r²SCAN single point with Bader charges (8 atoms, 864 k-points, spin-polarised): 25 s on 16 vCPUs (AMD EPYC)."]}}